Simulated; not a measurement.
{"formula": "Cs2Zn(SO4)2·6H2O", "space_group": "P2_1/c", "property": "effective masses", "method": {"name": "r²SCAN without spin–orbit coupling or phonons, as the bare bands' conductivity masses, averaged over each edge's carriers at 300 K", "program": "The DFT code and BoltzTraP2 26.3.1", "known_error": "We have no test on bands as narrow as its holes', whose masses depend strongly on the functional, and whose real carriers often hop as small polarons, while in our tests the electrons' masses of 12 semiconductors were 8% off HSE06's."}, "notes": ["A carrier's mass is the harmonic mean over directions.", "The distance to the next band is the least at one k-point, among the states within 0.1 eV of the edge.", "A density-of-states mass gives the effective density of states at 300 K, and can lie under the conductivity mass where a band isn't parabolic.", "Coordinates of k are in the reciprocal axes of the conventional cell.", "The remaining notes are on the crystal's structure and ground state.", "The gap in r²SCAN is typically 20 to 30% too narrow, by our tests."], "caution": "Some of these results are doubtful; see the notes after them.", "structure": {"cell": {"a": 6.37, "b": 12.784, "c": 9.281, "beta": 106.84}, "sites": [["Cs", "4e", 0.355, 0.1449, 0.6291], ["Zn", "2a", 0, 0, 0], ["H", "4e", 0.0163, 0.6826, 0.6529], ["H", "4e", 0.0741, 0.5962, 0.7773], ["H", "4e", 0.0875, 0.1294, 0.2354], ["H", "4e", 0.3176, 0.0991, 0.2092], ["H", "4e", 0.3083, 0.6392, 0.5235], ["H", "4e", 0.3329, 0.5603, 0.4026], ["S", "4e", 0.2588, 0.6455, 0.1047], ["O", "4e", 0.0105, 0.1089, 0.8278], ["O", "4e", 0.0579, 0.6817, 0.1413], ["O", "4e", 0.1615, 0.1127, 0.1593], ["O", "4e", 0.1995, 0.5788, 0.9689], ["O", "4e", 0.294, 0.5644, 0.4972], ["O", "4e", 0.3865, 0.7373, 0.0811], ["O", "4e", 0.3972, 0.5833, 0.2331]], "relaxed_in": "r²SCAN", "starting_structure": "a measured one from the Crystallography Open Database"}, "values": {"electron_mass_mₑ": 0.51, "electron_masses_by_direction_mₑ": {"at 5° from c": 0.49, "at 5° from the normal to the bc plane": 0.51, "along b": 0.52}, "electron_density_of_states_mass_mₑ": 0.5, "effective_density_of_conduction_states_at_300_K_per_cm3": 9e+18, "conduction_bottom_at": "Γ", "distance_to_the_next_conduction_band_eV": 0.81, "hole_mass_mₑ": 25, "hole_masses_by_direction_mₑ": {"along b": 17, "at 2° from [101]": 24, "at 20° from a": 45}, "hole_density_of_states_mass_mₑ": 20, "effective_density_of_valence_states_at_300_K_per_cm3": 2.3e+21, "valence_top_at": "near k = (0.31, 0, −0.36)", "distance_to_the_next_valence_band_eV": 0.0}, "ground_state": {"method": "r²SCAN", "program": "dft", "energy_above_hull_meV_per_atom": 0, "magnetic_order": "none"}, "notes_on_the_results": {"notes": ["The valence band comes within 0.02 eV of its top at Γ too.", "A check of the slopes at some points suggests that the interpolation makes the holes about 8% too heavy."]}, "run_times": {"this_property": ["r²SCAN single point with band energies, 7 runs (62 atoms, 12 k-points): from 8 s (bands at 1 k-point) to 1.7 min (bands at 320 k-points) on 16 vCPUs (AMD EPYC), summing to 5.6 min.", "BoltzTraP2, band interpolation and Boltzmann transport (62 atoms, 16 bands, 428 irreducible k-points): 18 s on 4 vCPUs (Intel Xeon).", "Together these used 91 vCPU-minutes."]}}